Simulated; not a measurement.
{"formula": "FePt3Zn2", "space_group": "P4/mmm", "property": "relaxed structure and formation energy", "method": {"name": "r²SCAN", "program": "our DFT code", "known_error": "On magnetic metals in our tests, it missed measured formation enthalpies by 0.08 eV per atom and volumes by 2% on average. Its competing phases and elements may have used any of our builds. Put on one zero, their energies agreed within 0.13 meV per atom in nine of ten, but about one magnetic run in fifty ended in another state."}, "notes": ["A learned potential took the relaxation's first steps, and DFT finished it. No distortion of lower symmetry was looked for, except any that an order of spins or orbitals brings, so the crystal may be unstable against one.", "The values with spin–orbit coupling rest on a further run, with no atom moved and the spins started along c. All the others leave it out. In our tests on six compounds, our DFT code and VASP differed by 0.01 eV per atom on average in the coupling's effect on the formation energy.", "The hull is built from a list of measured and predicted phases of these elements, in the same method. Most of those were relaxed by a learned potential and then loosely by DFT, which in a few left the potential's cell as it was.", "In our tests the cohesive energies of 22 transition metals missed by 0.4 eV per atom on average, and a compound carries its elements' errors in proportion.", "The states at the Fermi level are averaged over about 0.1 eV.", "A label such as Pt1 counts that element's sites, in the structure's order.", "The formation energy is relative to ferromagnetic bcc Fe, fcc Pt and hcp Zn.", "Our list of phases has no other structure of this formula, so none was compared.", "r²SCAN puts the magnetic metals Cr, Fe and Co too low in energy beside many of their compounds, so one that has been made can seem unstable, most of all where that element is among its competing phases. In our tests, the formation energies of CoSb, Co₂P, Zr₂Co, HfCo₂, FeGe, FeSi and Cr₃Si lay about 0.1 to 0.2 eV per atom above measured ones, but those of Pt's alloys with Cr or Fe (CrPt₃, FePt, FePt₃ and Fe₃Pt) lay about as far below.", "r²SCAN can give a metal moments that are too large, or that the real one lacks, and can choose the wrong order."], "caution": "Some of these results are doubtful; see the notes after them.", "structure": {"cell": {"a": 3.157, "c": 8.545}, "sites": [["Fe", "1a", 0, 0, 0], ["Pt", "1d", 0.5, 0.5, 0.5], ["Pt", "2h", 0.5, 0.5, 0.1646], ["Zn", "2g", 0, 0, 0.3331]], "relaxed_in": "r²SCAN", "before_relaxation": {"source": "a calculated one from the Alexandria database", "space_group": "P4/mmm", "cell": {"a": 3.185, "c": 8.627}, "sites": [["Fe", "1a", 0, 0, 0], ["Pt", "1d", 0.5, 0.5, 0.5], ["Pt", "2h", 0.5, 0.5, 0.1634], ["Zn", "2g", 0, 0, 0.3317]]}}, "values": {"formation_energy_eV_per_atom": -0.482, "energy_above_hull_meV_per_atom": 53, "cohesive_energy_eV_per_atom": 4.59, "band_gap_eV": 0.0, "states_at_fermi_level_per_eV_per_atom": 0.43, "unenhanced_sommerfeld_coefficient_mJ_per_K2_per_mol_of_atoms": 1.02, "density_g_per_cm3": 15.05, "volume_Å3_per_atom": 14.2, "magnetic_order": "ferromagnetic", "kind_of_order_is_decided_in_this_method": false, "net_moment_μB_per_formula_unit": 3.84, "formation_energy_with_spin_orbit_eV_per_atom": -0.453, "band_gap_with_spin_orbit_eV": 0.0, "states_at_fermi_level_with_spin_orbit_per_eV_per_atom": 0.44, "dimensions_of_bonding": 3, "is_polar": false, "nearest_neighbours_Å": {"Fe–Pt": 2.64, "Pt–Zn": 2.65}, "neighbours": {"Fe": "8 Pt at 2.64 Å and 2 Zn at 2.85 Å", "Pt1": "8 Zn at 2.65 Å and 2 Pt at 2.87 Å", "Pt2": "4 Fe at 2.64 Å, 4 Zn at 2.66 Å and 2 Pt at 2.81 and 2.87 Å", "Zn": "8 Pt (4 at 2.65 and 4 at 2.66 Å), 1 Fe at 2.85 Å and 1 Zn at 2.85 Å"}, "shortest_distances_of_other_pairs_Å": {"Fe–Fe": 3.16}, "lowest_mixture_of_other_formulas": [{"formula": "PtZn", "space_group": "P4/mmm", "share_of_atoms": 0.667, "formation_energy_eV_per_atom": -0.632, "structure_is_from": "the Materials Project"}, {"formula": "FePt", "space_group": "P4/mmm", "share_of_atoms": 0.333, "formation_energy_eV_per_atom": -0.341, "structure_is_from": "the Materials Project"}], "energy_above_that_mixture_meV_per_atom": 53}, "notes_on_the_results": {"notes": ["In a separate calculation of its elastic constants at 0 K, a strain lowered the structure's energy, so it came out mechanically unstable. These values are for it undistorted.", "The magnetic order is undecided, since the lowest states are too close to rank with confidence."]}, "run_times": {"relaxation_and_ground_state": ["The learned potential PET-OMat, first guess at the structure, which DFT may not use (6 atoms): 10 s on 4 vCPUs (AMD EPYC).", "Our DFT code, r²SCAN single point, 13 runs: from 9 s (6 atoms, 384 k-points, spin-polarised, light settings) to 47 s (6 atoms, 968 k-points, spin-polarised) on 4 vCPUs (Intel Xeon), summing to 4.8 min.", "Our DFT code, r²SCAN single point, 4 runs (spin-polarised): from 10 s (12 atoms, 484 k-points) to 28 s (24 atoms, 96 k-points, light settings) on 16 vCPUs, summing to 73 s.", "Our DFT code, r²SCAN relaxation, 3 runs (spin-polarised): from 8 s (6 atoms, 968 k-points, 4 steps) to 16 s (12 atoms, 288 k-points, 4 steps) on 16 vCPUs, summing to 37 s.", "Our DFT code, r²SCAN single point with band energies (6 atoms, 968 k-points, bands at 247 k-points, spin-polarised): 8 s on 16 vCPUs (AMD EPYC).", "Our DFT code, r²SCAN single point with density of states (6 atoms, 200 k-points, 1,600-point k-mesh for the density of states, spin-polarised): 35 s on 4 vCPUs (Intel Xeon).", "Our DFT code, r²SCAN+SOC single point with density of states (6 atoms, 200 k-points, 1,600-point k-mesh for the density of states): 13 s on 16 vCPUs (AMD EPYC).", "Together these used 57 vCPU-minutes."]}}